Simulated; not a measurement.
{"formula": "KAg2HfCl8", "space_group": "P-1", "property": "Bader charges", "method": {"name": "r²SCAN+rVV10, with Bader's analysis of the density", "program": "our DFT code", "known_error": "In our tests on over 100 crystals, our DFT code's and VASP's mean charges of an element differed by 0.01 e in the median, and by about 0.3 e at most, in perchlorates, where our DFT code's match a calculation with all the electrons."}, "notes": ["Sites are numbered by element in the order of the structure's list, and are given only where an element's atoms differ by 0.05 e or more.", "A Bader charge is not an oxidation state: in a salt it's usually smaller, and in an alloy it also counts how the atoms share the space.", "Our own script averages the atoms' charges, and gives any maximum of the density on a bond between two like atoms of a non-metal or metalloid to those atoms.", "Electrons between the atoms, as in an electride, count as an atom's unless the density has a maximum there.", "The values leave out spin–orbit coupling."], "caution": "The crystal's structure or ground state is in some doubt; see the notes after the results.", "values": {"mean_charges_e": {"K": 0.88, "Ag": 0.71, "Hf": 2.49, "Cl": -0.6}, "charges_of_unlike_sites_e": {"Cl1": -0.61, "Cl2": -0.67, "Cl3": -0.43, "Cl4": -0.69}, "mean_basin_volumes_Å3": {"K": 22.0, "Ag": 20.9, "Hf": 11.4, "Cl": 29.0}}, "structure": {"cell": {"a": 6.182, "b": 6.362, "c": 8.395, "alpha": 94.4, "beta": 111.04, "gamma": 88.26}, "sites": [["K", "1a", 0, 0, 0], ["Ag", "2i", 0.4348, 0.4571, 0.7731], ["Hf", "1b", 0, 0, 0.5], ["Cl", "2i", 0.1976, 0.3229, 0.4777], ["Cl", "2i", 0.2127, 0.8082, 0.3429], ["Cl", "2i", 0.2162, 0.4736, 0.9788], ["Cl", "2i", 0.3174, 0.927, 0.7689]], "relaxed_in": "r²SCAN+rVV10", "starting_structure": "a calculated one from the Alexandria database"}, "ground_state": {"method": "r²SCAN+rVV10", "program": "our DFT code", "energy_above_hull_meV_per_atom": 74, "magnetic_order": "none"}, "notes_on_the_results": {"notes": ["The remaining notes are on the crystal's structure and ground state.", "The crystal's relaxation moved far from the starting structure.", "The ground state's Fermi level lies about 0.4 eV below a gap of about 2.9 eV, with 1 hole between them for every 12 atoms.", "By the formula's charges, there are holes on its Ag or its anions, which r²SCAN+rVV10 may spread too far. So the real crystal may have moments or a gap, as most other salts with such holes do in our calculations."]}, "run_times": {"this_property": ["Our DFT code, r²SCAN+rVV10 single point with Bader charges (12 atoms, 320 k-points): 38 s on 16 vCPUs (Intel Xeon)."]}}